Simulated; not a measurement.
{"formula": "Na3LiMn2O6", "space_group": "C2/m", "property": "effective masses", "method": {"name": "r²SCAN+U without spin–orbit coupling or phonons, as the bare bands' conductivity masses, averaged over each edge's carriers at 300 K", "program": "The DFT code and BoltzTraP2 26.3.1"}, "notes": ["A carrier's mass is the harmonic mean over directions.", "The distance to the next band is the least at one k-point, among the states within 0.1 eV of the edge.", "A density-of-states mass is that of one band with both spins which would hold as many carriers.", "The moments are held in their order, which a real crystal may have lost at 300 K. Another order, even of nearly the same energy, can halve or double a heavy mass.", "These masses can depend strongly on the U, and with the same U two codes differed by a quarter in one of our tests. Real carriers in such a crystal may hop as small polarons, which are left out.", "Coordinates of k are in the reciprocal axes of the conventional cell.", "The remaining notes are on the crystal's structure and ground state.", "In our tests on oxides, the gap in r²SCAN with a U missed measured ones by 0.5 eV on average, and was about as often too wide as too narrow.", "r²SCAN+U can choose the wrong magnetic order, or give one to a crystal that really has none."], "caution": "Some of these results are doubtful; see the notes after them.", "structure": {"cell": {"a": 5.06, "b": 8.767, "c": 5.524, "beta": 107.86}, "sites": [["Na", "2a", 0, 0, 0], ["Na", "4g", 0, 0.3418, 0], ["Li", "2d", 0, 0.5, 0.5], ["Mn", "4h", 0, 0.1671, 0.5], ["O", "4i", 0.2075, 0, 0.6962], ["O", "8j", 0.2458, 0.3202, 0.6974]], "relaxed_in": "r²SCAN+U (U = 1.7 eV on Mn)", "starting_structure": "a calculated one from the Alexandria database"}, "values": {"electron_mass_mₑ": 2.2, "electron_masses_by_direction_mₑ": {"along b": 1.6, "at 10° from [101]": 2.0, "at 16° from [10−1]": 3.9}, "electron_density_of_states_mass_mₑ": 2.2, "effective_density_of_conduction_states_at_300_K_per_cm3": 7.9e+19, "conduction_bottom_at": "near k = (0.24, 1, 0.31)", "distance_to_the_next_conduction_band_of_its_spin_eV": 0.2, "distance_to_the_conduction_bottom_of_the_other_spin_eV": 0.93, "hole_mass_mₑ": 8.8, "hole_masses_by_direction_mₑ": {"along b": 7.1, "at 5° from a": 8.2, "at 5° from the normal to the ab plane": 13}, "hole_density_of_states_mass_mₑ": 8.1, "effective_density_of_valence_states_at_300_K_per_cm3": 5.8e+20, "valence_top_at": "zone-boundary point k = (0, 1, 0)", "distance_to_the_next_valence_band_of_its_spin_eV": 0.01, "distance_to_the_valence_top_of_the_other_spin_eV": 0.34}, "ground_state": {"method": "r²SCAN+U", "program": "dft", "energy_above_hull_meV_per_atom": 0, "magnetic_order": "ferromagnetic", "kind_of_order_is_decided_in_this_method": false}, "notes_on_the_results": {"notes": ["HSE06 puts the valence top at Γ, so the holes' masses may differ from these.", "The remaining notes are on the crystal's structure and ground state.", "The magnetic order is undecided, since the lowest states are too close to rank with confidence.", "The gap depends on the order: in r²SCAN+U and on the same k-points, another state, with opposed spins and no net moment, has a gap that is 0.18 eV wider."], "on_the_method": {"known_error": "We have no test on magnets or on bands as narrow as its holes', whose masses depend strongly on the functional and the U, and whose real carriers often hop as small polarons."}}, "run_times": {"this_property": ["r²SCAN+U single point with band energies, 6 runs (12 atoms, 384 k-points, spin-polarised): from 13 s (bands at 187 k-points) to 43 s (bands at 320 k-points) on 16 vCPUs, summing to 2.3 min.", "BoltzTraP2, band interpolation and Boltzmann transport (12 atoms, 9 bands, 580 irreducible k-points): 15 s on 4 vCPUs (AMD EPYC).", "Together these used 38 vCPU-minutes."]}}